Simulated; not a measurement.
{"formula": "BaGaNbO5", "space_group": "C2/c", "property": "Seebeck coefficient against doping and temperature", "of": {"carriers": "electrons"}, "method": {"name": "Boltzmann equation at a constant relaxation time, on HSE06's bands with spin–orbit coupling, as our own script fitted them to its levels and r²SCAN's", "program": "The DFT code and BoltzTraP2 26.3.1", "known_error": "In our only tests with gaps over 1 eV in r²SCAN, on three oxides and TiCoSb, whose gaps reach 2.2 eV, it fell short of all 14 measured coefficients, typically by a third."}, "notes": ["BoltzTraP2 interpolated the bands from 281 k-points that symmetry leaves distinct, and misses further points near the edges by about 1 meV.", "Each mass is that of one parabolic band with as many electrons and the same conductivity or Seebeck coefficient.", "The values without an axis are for grains of all orientations side by side. In so low a symmetry the axes are the conductivity's principal ones, which are found anew at each doping and temperature.", "While one sign of carrier conducts, the coefficient depends on how the relaxation time changes with energy, and not on its length. The second set of values has scattering in proportion to the density of states, which in doped crystals missed measurements by more, nearly always falling short, and sometimes had the wrong sign.", "Doping only moves the Fermi level in the static crystal's bands, which is crude at 10²¹ per cm³. Phonon drag and polarons are left out, and whether the crystal can be so doped or so heated isn't calculated.", "The remaining notes are on the crystal's structure and ground state.", "In a wide-gap oxide of Ti, V, Nb, Ta, Mo or W, the gap in r²SCAN is typically 0 to 15% below the measured edge of absorption, by our tests."], "caution": "Some of these results are doubtful; see the notes after them.", "values": {"net_doping_per_cm3": [1e+18, 1e+19, 1e+20, 1e+21], "seebeck_coefficient_microvolt_per_K": {"300 K": [-558, -363, -196, -79], "600 K": [-694, -496, -304, -137], "900 K": [-756, -558, -362, -178]}, "seebeck_coefficient_with_scattering_by_density_of_states_microvolt_per_K": {"300 K": [-459, -265, -96, -50], "600 K": [-587, -390, -204, -82], "900 K": [-666, -468, -276, -119]}, "seebeck_coefficient_by_axis_microvolt_per_K": {"best conducting": {"300 K": [-574, -380, -211, -88], "600 K": [-711, -513, -321, -148], "900 K": [-770, -572, -375, -188]}, "second": {"300 K": [-532, -337, -168, -45], "600 K": [-644, -446, -254, -75], "900 K": [-692, -494, -298, -109]}, "third": {"300 K": [-518, -322, -150, -37], "600 K": [-628, -430, -239, -75], "900 K": [-686, -488, -292, -113]}}, "conductivity_over_relaxation_time_1e18_per_ohm_m_s": {"300 K": [0.023, 0.23, 2.1, 18], "600 K": [0.019, 0.19, 1.9, 17], "900 K": [0.017, 0.17, 1.7, 15]}, "conductivity_over_relaxation_time_by_axis_1e18_per_ohm_m_s": {"best conducting": {"300 K": [0.045, 0.45, 4.5, 44], "600 K": [0.044, 0.44, 4.3, 42], "900 K": [0.042, 0.42, 4.2, 40]}, "second": {"300 K": [0.014, 0.14, 1.2, 6.8], "600 K": [0.0086, 0.086, 0.8, 5.2], "900 K": [0.0058, 0.058, 0.56, 4.0]}, "third": {"300 K": [0.0094, 0.092, 0.75, 3.3], "600 K": [0.0051, 0.05, 0.46, 2.6], "900 K": [0.0033, 0.032, 0.31, 2.1]}}, "fermi_level_above_the_conduction_band_bottom_eV": {"300 K": [-0.1, -0.03, 0.04, 0.16], "600 K": [-0.27, -0.15, -0.02, 0.14], "900 K": [-0.47, -0.29, -0.11, 0.11]}, "conductivity_mass_in_electron_masses": {"300 K": [1.2, 1.2, 1.3, 1.6], "600 K": [1.5, 1.5, 1.5, 1.7], "900 K": [1.7, 1.7, 1.7, 1.8]}, "seebeck_mass_in_electron_masses": {"300 K": [1.6, 1.7, 2.0, 2.8], "600 K": [2.4, 2.4, 2.4, 2.7], "900 K": [2.5, 2.5, 2.6, 2.6]}, "highest_power_factor_over_relaxation_time_1e10_W_per_m_K2_s": {"300 K": 13, "600 K": 31, "900 K": 49}, "doping_at_that_power_factor_per_cm3": {"300 K": 6e+20, "600 K": 9e+20, "900 K": 1e+21}, "seebeck_coefficient_at_that_power_factor_microvolt_per_K": {"300 K": -111, "600 K": -147, "900 K": -178}, "gap_of_these_bands_eV": 4.43}, "structure": {"cell": {"a": 7.077, "b": 9.462, "c": 7.559, "beta": 113.8}, "sites": [["Ba", "4e", 0, 0.3314, 0.25], ["Ga", "4e", 0, 0.6895, 0.25], ["Nb", "4a", 0, 0, 0], ["O", "4e", 0, 0.0541, 0.25], ["O", "8f", 0.089, 0.1971, 0.5991], ["O", "8f", 0.2073, 0.4323, 0.9064]], "relaxed_in": "r²SCAN", "starting_structure": "a calculated one from the Alexandria database"}, "ground_state": {"method": "r²SCAN", "program": "dft", "energy_above_hull_meV_per_atom": 33, "magnetic_order": "none"}, "notes_on_the_results": {"notes": ["The bands are r²SCAN's, corrected by a fit to HSE06's own levels at 38 k-points. Near the edges the fit misses a point that is left out of it by about 2 meV, on average.", "The bands have a gap of 4.43 eV, against a gap of 3.42 eV in r²SCAN with spin–orbit coupling.", "Within 0.3 eV of their bottom, the conduction bands have minima at Γ (one valley) and at Γ (one valley, 0.28 eV higher).", "The highest power factor is sought among the dopings of 10¹⁷ to 10²¹ per cm³ that give the coefficient the carriers' own sign, and leave the Fermi level within 0.5 eV of the gap. At 900 K it is still rising at one of those limits."]}, "run_times": {"this_property": ["r²SCAN+SOC single point with band energies, 7 runs (16 atoms, 45 k-points): from 16 s (bands at 8 k-points) to 30 s (bands at 55 k-points) on 16 vCPUs, summing to 2.6 min.", "Gaussian-process model of a hybrid's correction to the bands, 3 runs: 2 to 3 s each on 4 vCPUs (Intel Xeon), summing to 7 s.", "HSE06+SOC single point with band energies, 2 runs (16 atoms, 18 k-points, light settings): 55 s (bands at 12 k-points) and 81 s (bands at 18 k-points) on 16 vCPUs (AMD EPYC).", "BoltzTraP2, band interpolation and Boltzmann transport (16 atoms, 16 bands, 281 irreducible k-points): 7 s on 4 vCPUs (Intel Xeon).", "BoltzTraP2, band interpolation and search for valleys (16 atoms, 16 bands, 281 irreducible k-points): 3 s on 4 vCPUs (Intel Xeon).", "Together these used 78 vCPU-minutes."]}}